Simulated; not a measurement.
{"formula": "Na2Mg(CO3)2", "space_group": "R-3", "property": "relaxed structure and ground state", "method": {"name": "r²SCAN", "program": "VASP 6.6.1", "in_general": "The crystal is relaxed with density functional theory in VASP, a plane-wave PAW code, using r²SCAN, a meta-GGA functional, with spin. DFT starts from a learned potential's guess (PET-MAD or PET-OMat) where that lies near the starting structure, and from the starting structure too where the guess goes far. A few collinear magnetic orders are tried wherever a moment survives, and the relaxation keeps the starting symmetry unless such an order lowers it. All this is at 0 K, for perfectly ordered crystals, without zero-point energy, spin–orbit coupling, a Hubbard U or long-range dispersion forces. VASP gives the energies, forces and stresses, and our own optimiser moves the atoms and the cell, with the stress corrected for the finite cutoff."}, "structure": {"cell": {"a": 4.919, "c": 16.216}, "sites": [["Na", "6c", 0, 0, 0.1972], ["Mg", "3a", 0, 0, 0], ["C", "6c", 0, 0, 0.4097], ["O", "18f", 0.0427, 0.4502, 0.2556]], "relaxed_in": "r²SCAN", "starting_structure": "a measured one from the Crystallography Open Database", "before_relaxation": {"space_group": "R-3", "cell": {"a": 4.942, "c": 16.406}, "sites": [["Na", "6c", 0, 0, 0.196], ["Mg", "3a", 0, 0, 0], ["C", "6c", 0, 0, 0.41], ["O", "18f", 0.0403, 0.4657, 0.2567]]}}, "values": {"volume_Å3_per_atom": 10.3, "density_g_per_cm3": 2.79, "formation_energy_eV_per_atom": -2.045, "cohesive_energy_eV_per_atom": 5.31, "band_gap_eV": 5.25, "least_direct_gap_eV": 5.35, "magnetic_order": "none"}, "measured": ["Measured at an unlisted temperature: a = 4.942 Å and c = 16.406 Å (American Mineralogist 58, 211, 1973; COD 9000298). The relaxed volume is 2.1% smaller. In the measured cell, the relaxed fractional coordinates put every atom within 0.09 Å of its measured place."], "notes_on_the_results": {"notes": ["Relaxed Na₂Mg(CO₃)₂: space group R-3, 11 atoms in the primitive cell, 10.30 Å³ per atom, 2.79 g/cm³", "Neighbours: Na has 6 O (3 at 2.32 and 3 at 2.54 Å) [3 more O at 2.97 Å]. Mg has 6 O at 2.07 Å [MgO₆ octahedron, angles 87 to 93°]. C has 3 O at 1.29 Å. O has 1 C at 1.29 Å, 1 Mg at 2.07 Å and 2 Na at 2.32 and 2.54 Å. The shortest Na–Na distance is 3.01 Å and Na–Mg 3.20 Å.", "Formation energy: −2.045 eV per atom, from bcc Na (space group Im-3m), hcp Mg (space group P6_3/mmc), graphite (space group P6_3/mmc) and O₂ molecules.", "Magnetism: no moments survive from a start with parallel spins.", "Band gap (r²SCAN): 5.25 eV, indirect, from the zone-boundary point k = (0.5, 0, 0.5) to Γ. The least direct gap is 5.35 eV, at Γ. Here k is in the reciprocal axes of the conventional cell."]}, "run_times": {"this_calculation": ["VASP, r²SCAN single point, 2 runs (11 atoms): 1.9 min (50 k-points, spin-polarised, light settings) and 4.2 min (196 k-points) on 4 vCPUs (AMD EPYC).", "The learned potential PET-OMat, finite-difference Hessian to precondition DFT's relaxation (11 atoms): 8 s on 4 vCPUs (AMD EPYC).", "VASP, r²SCAN relaxation (11 atoms, 50 k-points, 4 steps): 4.5 min on 4 vCPUs (AMD EPYC).", "VASP, r²SCAN single point with band energies (11 atoms, 98 k-points, bands at 170 k-points): 11 min on 4 vCPUs (AMD EPYC).", "Together these used 86 vCPU-minutes."]}}